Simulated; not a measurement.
{"formula": "CoPt4Cu5", "space_group": "P-1", "property": "magnetocrystalline anisotropy and orbital moments", "method": {"name": "r²SCAN with spin–orbit coupling, in the projected form, by second variation, summed by tetrahedra", "program": "dft", "known_error": "On 20 ferromagnetic metals in our tests, given their measured structures and orders, it had the measured easy direction for 16 and the anisotropy constant within a factor of two for 10, but another order can reverse its sign. r²SCAN has no unique form for spins that can tilt. On 60 random magnets with small cells, in the DFT code but with smearing, older PAW data and coarser k-meshes, the spin–orbit part in its multicollinear form, which we trust less, differed from the projected form's by a median of 21%, and had the other sign for 6. In the projected form, second variation came within 10% of self-consistent runs for 56 of the 58 of those that had both."}, "notes": ["The anisotropy field is 2K/M, the magnetic hardness is √(K/μ₀M²), and the bound on the energy product is for a coercivity as large as that field.", "With so heavy an element, second variation can be a third off a self-consistent result.", "The anisotropy is for 0 K, and includes the dipolar energy. We haven't tested the orbital moments against measurements.", "An element's sites are numbered as they come in the structure.", "The remaining notes are on the crystal's structure and ground state.", "r²SCAN puts the magnetic metals Cr, Fe and Co too low in energy beside many of their compounds, so one that has been made can seem unstable, most of all where that element is among its competing phases.", "r²SCAN can give a metal moments that are too large, or that the real one lacks, and can choose the wrong order."], "values": {"anisotropy_constant_MJ_per_m3": 0.37, "anisotropy_energy_meV_per_magnetic_atom": 0.3, "easy_axis": "[1 −0.43 −0.63]", "hard_axis": "[0.10 1 −0.52]", "direction_is_clear_of_the_k_point_error": true, "anisotropy_field_T": 3.8, "magnetic_hardness_parameter": 2.78, "bound_on_the_energy_product_kJ_per_m3": 12, "spin_magnetisation_T": 0.24, "orbital_moments_μB": {"spins along [1 −0.43 −0.63]": {"Co": 0.035, "Pt1": 0.044, "Pt2": 0.049, "Cu2": -0.004, "Cu3": -0.006}, "spins along [1 0.14 0.60]": {"Co": 0.035, "Pt1": 0.046, "Pt2": 0.04, "Cu2": -0.002, "Cu3": -0.003}}}, "structure": {"cell": {"a": 4.466, "b": 5.244, "c": 6.088, "alpha": 76.49, "beta": 74.01, "gamma": 77.46}, "sites": [["Co", "1a", 0, 0, 0], ["Pt", "2i", 0.1892, 0.2982, 0.6075], ["Pt", "2i", 0.3934, 0.1035, 0.1972], ["Cu", "1c", 0, 0.5, 0], ["Cu", "2i", 0.2057, 0.7921, 0.6044], ["Cu", "2i", 0.4069, 0.5947, 0.1973]], "relaxed_in": "r²SCAN", "starting_structure": "a calculated one from the Alexandria database"}, "ground_state": {"method": "r²SCAN", "program": "dft", "energy_above_hull_meV_per_atom": 28, "magnetic_order": "ferromagnetic"}, "notes_on_the_results": {"notes": ["Spin–orbit coupling is added to the collinear state by second variation. In r²SCAN the spin moments within atomic spheres are Co 2.25, Pt1 0.12, Pt2 0.14 μB.", "The easiest direction is [1 −0.43 −0.63]. Spins along [1 0.14 0.60] cost 0.301 meV per magnetic atom more, and along [0.10 1 −0.52], the hardest, 2.285. The barrier between the first two is K = 0.367 MJ/m³, to within about 0.059 from the k-points and how they are summed.", "In meV per magnetic atom, the energy along [1 0.14 0.60] less that along [1 −0.43 −0.63] is made of +0.374 from spin–orbit coupling in second variation with smearing, −0.069 from removing the smearing and −0.003 from the dipolar fields between the atoms (without a sample's shape). Half the change in each element's spin–orbit energy is Co +0.270, Pt +0.086, Cu −0.045. That splits what two elements cause together equally between them, and would add up to the first part if second order were exact.", "Orbital moments are means over a site's atoms, projected on orthogonalised (Löwdin) atomic orbitals, in second variation, and positive where parallel to the atom's spin.", "The dipolar part is summed over the spin density of the run without spin–orbit coupling. It leaves out each atom's field on itself, taking an atom to be all the points that lie nearest to it.", "In its projected form, r²SCAN sees the spin density only along the direction that is being tested, so a tilt of the spins away from that direction has no exchange field.", "The finest k-mesh has 8,748 points. The directions' energies are summed on it by tetrahedra, which have no smearing but converge more slowly with the k-mesh. The density, the spin and orbital moments and the elements' shares have a Gaussian smearing of 0.1 eV. The PAW data and the cutoff, of 627 eV, are the defaults of the DFT code."]}, "run_times": {"this_property": ["r²SCAN single point (10 atoms, 324 k-points, spin-polarised): 56 s on 16 vCPUs (Intel Xeon).", "NumPy and SciPy, dipolar sum over the spin density: 3 s on 16 vCPUs (Intel Xeon).", "r²SCAN single point with force-theorem magnetic anisotropy, continued from the converged state, 2 runs (10 atoms, 324 k-points, spin-polarised): 6.6 min (2,592-point k-mesh for the non-self-consistent bands) and 19 min (8,748-point k-mesh for the non-self-consistent bands) on 16 vCPUs (Intel Xeon).", "Together these used 7.0 vCPU-hours."]}}